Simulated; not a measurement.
{"formula": "LaMn2P2", "space_group": "I4/mmm", "property": "magnetocrystalline anisotropy and orbital moments", "method": {"name": "r²SCAN with spin–orbit coupling, in the projected form, by second variation, summed by tetrahedra", "program": "dft", "known_error": "On 20 ferromagnetic metals in our tests, given their measured structures and orders, it had the measured easy direction for 16 and the anisotropy constant within a factor of two for 10, but another order can reverse its sign. r²SCAN has no unique form for spins that can tilt. On 60 random magnets with small cells, in the DFT code but with smearing, older PAW data and coarser k-meshes, the spin–orbit part in its multicollinear form, which we trust less, differed from the projected form's by a median of 21%, and had the other sign for 6. In the projected form, second variation came within 10% of self-consistent runs for 56 of the 58 of those that had both."}, "notes": ["In the calculated order, spins are opposed in all of the Mn–Mn pairs at 2.75 Å and in none at 3.89 Å. The real crystal's pattern can be another.", "The anisotropy is for 0 K, and includes the dipolar energy. We haven't tested the orbital moments against measurements.", "The remaining notes are on the crystal's structure and ground state.", "r²SCAN can give a metal moments that are too large, or that the real one lacks, and can choose the wrong order.", "r²SCAN's large moments on Mn made several metals' volumes over 5% too large in our tests."], "structure": {"cell": {"a": 3.888, "c": 12.269}, "sites": [["La", "2a", 0, 0, 0], ["Mn", "4d", 0, 0.5, 0.25], ["P", "4e", 0, 0, 0.366]], "relaxed_in": "r²SCAN", "starting_structure": "a calculated one, made by putting other elements into a structure from the Materials Project or the Crystallography Open Database and relaxing it with the learned potential PET-OMat"}, "values": {"anisotropy_constant_MJ_per_m3": 0.24, "anisotropy_energy_meV_per_magnetic_atom": 0.069, "easy_axis": "c", "direction_is_clear_of_the_k_point_error": true, "orbital_moments_μB": {"spins along c": {"Mn": 0.013}, "spins along a": {"Mn": 0.014}}}, "ground_state": {"method": "r²SCAN", "program": "dft", "energy_above_hull_meV_per_atom": 9, "magnetic_order": "antiferromagnetic"}, "notes_on_the_results": {"notes": ["Spin–orbit coupling is added to the collinear state by second variation. In r²SCAN the spin moments within atomic spheres are Mn ±3.49 μB.", "The easy axis is c. Spins at right angles to it, along a, cost 0.069 meV per magnetic atom more, so K = 0.237 MJ/m³, to within about 0.036 from the k-points and how they are summed.", "In meV per magnetic atom, the energy along a less that along c is made of −0.002 from spin–orbit coupling in second variation with smearing, +0.001 from removing the smearing and +0.069 from the dipolar fields between the atoms (without a sample's shape). Half the change in each element's spin–orbit energy is La +0.004, Mn −0.008, P +0.000. That splits what two elements cause together equally between them, and would add up to the first part if second order were exact. The shares leave out what removing the smearing adds, so they are at best a rough guide to which element causes the anisotropy.", "Orbital moments are means over a site's atoms, projected on orthogonalised (Löwdin) atomic orbitals, in second variation, and positive where parallel to the atom's spin.", "The dipolar part is summed over the spin density of the run without spin–orbit coupling. It leaves out each atom's field on itself, taking an atom to be all the points that lie nearest to it. With touching spheres as the atoms, it would be +0.070 meV per magnetic atom, in place of +0.069.", "In its projected form, r²SCAN sees the spin density only along the direction that is being tested, so a tilt of the spins away from that direction has no exchange field.", "By the DFT code's own check, second variation's spin–orbit part may be off even in sign, through terms of higher order in the coupling or too coarse a k-mesh.", "The finest k-mesh has 1,600 points. The directions' energies are summed on it by tetrahedra, which have no smearing but converge more slowly with the k-mesh. The density, the spin and orbital moments and the elements' shares have a Gaussian smearing of 0.1 eV. The PAW data and the cutoff, of 528 eV, are the defaults of the DFT code."]}, "run_times": {"this_property": ["r²SCAN single point (10 atoms, 200 k-points, spin-polarised): 27 s on 4 vCPUs (Intel Xeon).", "NumPy and SciPy, dipolar sum over the spin density: 9 s on 4 vCPUs (Intel Xeon).", "r²SCAN single point with force-theorem magnetic anisotropy, continued from the converged state (10 atoms, 200 k-points, 1,600-point k-mesh for the non-self-consistent bands, spin-polarised): 8.6 min on 4 vCPUs (Intel Xeon).", "Together these used 37 vCPU-minutes."]}}